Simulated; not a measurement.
{"formula": "KNa2InCl4", "space_group": "P2/m", "property": "electric field gradients and quadrupole couplings", "method": {"name": "r²SCAN+rVV10", "program": "dft", "known_error": "In our tests on 74 crystals, 83 quadrupole couplings of various elements lay typically 10% from the measured ones, and within 25% four times in five, though small ones can be far off."}, "notes": ["The gradients are for atoms at rest. Vzz is the tensor's principal value of largest size. A coupling is the size of eQVzz/h, for the isotope's tabulated quadrupole moment Q (Stone, IAEA, INDC(NDS)-0833, 2021). A site's number counts its element's sites in the structure's order.", "Spin–orbit coupling is left out, which can move the gradients at and beside In. In our tests it moved some heavy elements' by next to nothing, and Bi's in Bi₂Se₃ by over half.", "The remaining notes are on the crystal's structure and ground state.", "The gap of a halide in r²SCAN+rVV10 is typically 25 to 35% too narrow, by our tests."], "structure": {"cell": {"a": 7.133, "b": 4.109, "c": 7.47, "beta": 108.42}, "sites": [["K", "1a", 0, 0, 0], ["Na", "1f", 0, 0.5, 0.5], ["Na", "1g", 0.5, 0, 0.5], ["In", "1e", 0.5, 0.5, 0], ["Cl", "2m", 0.2347, 0, 0.7135], ["Cl", "2n", 0.258, 0.5, 0.2814]], "relaxed_in": "r²SCAN+rVV10", "starting_structure": "a calculated one from the Alexandria database"}, "values": {"sites": {"K": {"Vzz_1e21_V_per_m2": -1.43, "asymmetry": 0.02, "isotope": "39K", "quadrupole_coupling_size_MHz": 2.09, "highest_NQR_line_MHz": 1.05}, "Na1": {"Vzz_1e21_V_per_m2": 0.22, "asymmetry": 0.32, "isotope": "23Na", "quadrupole_coupling_size_MHz": 0.561, "highest_NQR_line_MHz": 0.285}, "Na2": {"Vzz_1e21_V_per_m2": 0.2, "asymmetry": 0.33, "isotope": "23Na", "quadrupole_coupling_size_MHz": 0.515, "highest_NQR_line_MHz": 0.262}, "In": {"Vzz_1e21_V_per_m2": -1.79, "asymmetry": 0.38, "isotope": "115In", "quadrupole_coupling_size_MHz": 33.4, "highest_NQR_line_MHz": 5.51}, "Cl1": {"Vzz_1e21_V_per_m2": -1.1, "asymmetry": 0.36, "Vzz_axis": "towards a neighbouring Na", "isotope": "35Cl", "quadrupole_coupling_size_MHz": 2.18, "highest_NQR_line_MHz": 1.11}, "Cl2": {"Vzz_1e21_V_per_m2": 1.23, "asymmetry": 0.28, "Vzz_axis": "along its bonds to In and Na", "isotope": "35Cl", "quadrupole_coupling_size_MHz": 2.43, "highest_NQR_line_MHz": 1.23}}}, "ground_state": {"method": "r²SCAN+rVV10", "program": "dft", "energy_above_hull_meV_per_atom": 57, "magnetic_order": "none"}, "notes_on_the_results": {"notes": ["By Löwdin's projections, Cl1's p orbital along the axis of Vzz holds 1.92 electrons, and the two across it 1.87 each on average; Cl2's p orbital along the axis of Vzz holds 1.87 electrons, and the two across it 1.93 each on average. These counts move charge from anions to cations, so they compare only between sites with like neighbours, and to about 0.03 electron. In our tests an imbalance of under 0.2 electron followed the gradient poorly."]}, "run_times": {"this_property": ["r²SCAN+rVV10 single point with electric field gradients (8 atoms, 200 k-points): 16 s on 4 vCPUs (Intel Xeon).", "r²SCAN+rVV10 single point (8 atoms, 200 k-points): 19 s on 4 vCPUs (Intel Xeon).", "Together these used 2.3 vCPU-minutes."]}}